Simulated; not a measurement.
{"formula": "Sr6RhIr", "space_group": "C2/m", "property": "Mössbauer parameters", "of": {"nucleus": "193Ir"}, "method": {"name": "r²SCAN+rVV10", "program": "dft", "known_error": "These runs use's own PAW data, which differ from the ground state's."}, "notes": ["Spin–orbit coupling is left out, which can move the gradients at and beside Ir. In our tests it moved some heavy elements' by next to nothing, and Bi's in Bi₂Se₃ by over half."], "caution": "The crystal's structure or ground state is in some doubt; see the notes after the results.", "values": {"sites": {"Ir": {"isomer_shift_mm_per_s": 2.79, "quadrupole_splitting_mm_per_s": 0.43, "Vzz_1e21_V_per_m2": 2.71, "asymmetry": 0.45, "Vzz_axis": "at 42° to its shortest bond (to Sr)"}}}, "structure": {"cell": {"a": 7.348, "b": 12.671, "c": 7.344, "beta": 107.07}, "sites": [["Sr", "4i", 0.2501, 0, 0.7479], ["Sr", "8j", 0.2476, 0.3453, 0.7501], ["Rh", "2a", 0, 0, 0], ["Ir", "2d", 0, 0.5, 0.5]], "relaxed_in": "r²SCAN+rVV10", "starting_structure": "a calculated one from the Alexandria database"}, "ground_state": {"method": "r²SCAN+rVV10", "program": "dft", "energy_above_hull_meV_per_atom": 59, "magnetic_order": null}, "notes_on_the_results": {"notes": ["The parameters are for atoms at rest. Velocities are for the γ ray of 73 keV. The splitting has the sign of eQVzz, for the ground level's tabulated quadrupole moment Q of +751 mb (Stone, IAEA, INDC(NDS)-0833, 2021).", "By Löwdin's projections in the DFT code, Ir's d orbitals hold 8.39 electrons, and dxy + dx²−y² − (dxz + dyz)/2 − dz² is 0.00, with z along the axis of Vzz. These counts move charge from anions to cations, so they compare only between sites with like neighbours, and to about 0.03 electron. A positive imbalance makes Vzz more positive, but uneven p orbitals, which aren't counted, often outweigh it.", "The isomer shift is against Ir metal, from the density at the nucleus by a straight line that is fitted to the measured shifts of 7 sites. So few sites make the known error itself unsure, and five of them are complex ions, which we calculated in salts of our own choice.", "The remaining notes are on the crystal's structure and ground state.", "Another structure of this formula, one from OQMD in space group Amm2, lies 28 meV per atom below the crystal."]}, "run_times": {"this_property": ["r²SCAN+rVV10 single point with electric field gradients (8 atoms, 11×11×11 k-mesh): 85 s on 16 vCPUs (Intel Xeon).", "r²SCAN+rVV10 single point with electric field gradients on a coarser k-mesh as a check (8 atoms, 576 k-points): 2.9 min on 4 vCPUs (Intel Xeon).", "r²SCAN+rVV10 single point (8 atoms, 288 k-points): 15 s on 16 vCPUs (Intel Xeon).", "Together these used 38 vCPU-minutes."]}}